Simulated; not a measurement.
{"formula": "Ni4B3", "space_group": "C2/c", "property": "Raman spectrum", "method": {"name": "harmonic modes at Γ, from force constants by perturbation theory in r²SCAN", "program": "The DFT code, with our own scripts for the modes and their symmetries", "known_error": "In our tests on 8 metals, half of 23 measured Raman lines were met within 2.1%, but three were 13 to 15% off."}, "notes": ["Only a few kinds of bond are examined in naming a mode's motion, so it may also stretch others.", "The lines' areas aren't calculated.", "The k-points can move a metal's low modes far: in our tests a denser mesh raised one by half in one metal, and made a large imaginary one real in another."], "caution": "Some of these results are doubtful; see the notes after them.", "values": {"lines_allowed_by_symmetry": 21, "strongest_line_cm-1": null, "strongest_line_percent_of_area": null, "strongest_line_efficiency_1e-9_per_cm_per_sr": null, "total_efficiency_1e-9_per_cm_per_sr": null, "lines": [{"frequency_cm-1": 115, "symmetry": "Ag", "kinetic_energy_and_motion": "Ni 95%"}, {"frequency_cm-1": 141, "symmetry": "Bg", "kinetic_energy_and_motion": "Ni 96%"}, {"frequency_cm-1": 159, "symmetry": "Bg", "kinetic_energy_and_motion": "Ni 99%"}, {"frequency_cm-1": 161, "symmetry": "Ag", "kinetic_energy_and_motion": "Ni 97%"}, {"frequency_cm-1": 197, "symmetry": "Ag", "kinetic_energy_and_motion": "Ni 89%"}, {"frequency_cm-1": 232, "symmetry": "Bg", "kinetic_energy_and_motion": "Ni 97%"}, {"frequency_cm-1": 249, "symmetry": "Ag", "kinetic_energy_and_motion": "Ni 98%"}, {"frequency_cm-1": 257, "symmetry": "Bg", "kinetic_energy_and_motion": "Ni 95%"}, {"frequency_cm-1": 259, "symmetry": "Ag", "kinetic_energy_and_motion": "Ni 96%"}, {"frequency_cm-1": 276, "symmetry": "Bg", "kinetic_energy_and_motion": "Ni 99%"}, {"frequency_cm-1": 304, "symmetry": "Bg", "kinetic_energy_and_motion": "Ni 96%"}, {"frequency_cm-1": 312, "symmetry": "Ag", "kinetic_energy_and_motion": "Ni 97%"}, {"frequency_cm-1": 389, "symmetry": "Ag", "kinetic_energy_and_motion": "B 86%"}, {"frequency_cm-1": 412, "symmetry": "Bg", "kinetic_energy_and_motion": "B 96%"}, {"frequency_cm-1": 511, "symmetry": "Bg", "kinetic_energy_and_motion": "B 94%"}, {"frequency_cm-1": 542, "symmetry": "Ag", "kinetic_energy_and_motion": "B 97%"}, {"frequency_cm-1": 580, "symmetry": "Bg", "kinetic_energy_and_motion": "B 97%"}, {"frequency_cm-1": 594, "symmetry": "Ag", "kinetic_energy_and_motion": "B 94%; stretches B–B"}, {"frequency_cm-1": 601, "symmetry": "Bg", "kinetic_energy_and_motion": "B 97%; stretches B–B"}, {"frequency_cm-1": 618, "symmetry": "Ag", "kinetic_energy_and_motion": "B 95%"}, {"frequency_cm-1": 696, "symmetry": "Bg", "kinetic_energy_and_motion": "B 97%; stretches B–B"}], "optical_modes_by_where_symmetry_allows_them": {"Raman": "10Ag + 11Bg", "infrared": "9Au + 9Bu"}}, "structure": {"cell": {"a": 6.302, "b": 4.856, "c": 7.796, "beta": 101.69}, "sites": [["Ni", "8f", 0.0455, 0.2478, 0.4959], ["Ni", "8f", 0.207, 0.4288, 0.7914], ["B", "4e", 0, 0.919, 0.25], ["B", "8f", 0.2353, 0.0759, 0.9399]], "relaxed_in": "r²SCAN", "starting_structure": "a measured one from the Crystallography Open Database"}, "ground_state": {"method": "r²SCAN", "program": "dft", "energy_above_hull_meV_per_atom": 0, "magnetic_order": "none"}, "notes_on_the_results": {"notes": ["In r²SCAN the crystal has no gap, so any laser would be in resonance.", "A separate calculation of its harmonic spectrum, by frozen waves, found no imaginary mode at its own wavevectors."]}, "run_times": {"this_property": ["r²SCAN DFPT Γ-point phonons with their ground state (14 atoms, 845 k-points): 70 min on 16 vCPUs (AMD EPYC)."]}}